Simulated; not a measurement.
{"formula": "Rh2CuSn", "space_group": "Fm-3m", "property": "the formation energy and the cohesive energy", "method": {"name": "the RPA on formation and cohesion, starting from the crystal as relaxed in r²SCAN", "program": "VASP 6.6.1", "as_run": ["VASP calculated the energy by the RPA, with exact exchange, on r²SCAN's orbitals, for the structure that r²SCAN relaxed, and moved no atom."], "by_quantity": ["formation energy: RPA; from white Sn", "cohesive energy: RPA"], "in_general": "Exact exchange plus correlation in the random-phase approximation (RPA), on r²SCAN's orbitals, for the relaxed crystal, its elements and most free atoms, without vibrations. It takes metals and magnets. In our tests it missed 41 measured formation enthalpies by 0.05 eV per atom on average, and r²SCAN by 0.07. Twelve light insulators' cohesive energies were 0.1 to 0.4 eV per atom below the measurements in Goldzak et al. (2022). VASP gives the exchange and correlation energies. In a second check, our DFT code repeats them for the crystal and most elements, but no free atom. Our own scripts combine and extrapolate runs with several cutoffs, k-meshes, boxes and frozen cores.", "caveats": ["The error is judged from the changes with the k-mesh and from tests against a second program. The cohesive energy's error also has an allowance for the free atoms, which is largest, and partly a guess, for an open d shell. Both errors leave out the RPA's own error.", "The RPA's orbitals, r²SCAN's and not PBEsol's, were chosen here partly because they matched measured energies and volumes slightly better, in tests that may have included this crystal."]}, "notes": ["VASP calculated the energy by the RPA, with exact exchange, on r²SCAN's orbitals, for the structure that r²SCAN relaxed, and moved no atom.", "The error is judged from the changes with the k-mesh and from tests against a second program. The cohesive energy's error also has an allowance for the free atoms, which is largest, and partly a guess, for an open d shell. Both errors leave out the RPA's own error. Between two forms of one formula the elements cancel, which usually leaves an error of 0.01 to 0.025 eV per atom. The calculations went as far as 125 k-points for Rh₂CuSn."], "structure": {"cell": {"a": 6.154}, "sites": [["Rh", "8c", 0.25, 0.25, 0.25], ["Cu", "4a", 0, 0, 0], ["Sn", "4b", 0.5, 0.5, 0.5]], "relaxed_in": "r²SCAN", "starting_structure": "a measured one from the Crystallography Open Database"}, "values": {"formation_energy_by_the_RPA_in_eV_per_atom": "-0.44 (from white Sn)", "cohesive_energy_by_the_RPA_in_eV_per_atom": 4.9}, "notes_on_the_results": {"notes": ["Formation energy by the RPA: −0.44 ± 0.03 eV per atom, from fcc Rh (space group Fm-3m), fcc Cu (space group Fm-3m) and white Sn (space group I4_1/amd), whose energies were found beforehand. Solid Rh, Cu and Sn are as r²SCAN+rVV10 relaxed them.", "r²SCAN itself gives a formation energy of −0.368 eV per atom, from grey Sn (space group Fd-3m). From the RPA's forms of the elements it would give about −0.40.", "Cohesive energy by the RPA: 4.90 ± 0.14 eV per atom, from free atoms, without zero-point motion. For comparison, it gives 5.7 ± 0.3 for fcc Rh, 3.26 for fcc Cu and 3.28 for white Sn, in eV per atom.", "r²SCAN itself gives a cohesive energy of 4.88 eV per atom. All of these leave out spin–orbit coupling, which lowers a free atom of Sn, whose shell is open. That alone would make a measured cohesive energy lower, by up to about 0.17 eV per atom."], "on_the_method": {"uncertainty_of_the_calculation": {"formation energy": "0.03 eV per atom", "cohesive energy": "0.14 eV per atom"}}}, "run_times": {"this_calculation": ["Choice of k-meshes: 1 s on 4 vCPUs (Intel Xeon).", "VASP, r²SCAN ground state (4 atoms, 18×18×18 k-mesh): 3.2 min on 16 vCPUs (AMD EPYC).", "VASP, RPA@r²SCAN total energy with its ground state (4 atoms, 3×3×3 k-mesh, 540 eV cutoff, all bands, 360 eV response cutoff): 15 min on 32 vCPUs (Intel Xeon).", "VASP, EXX@r²SCAN energy with its ground state, 2 runs (4 atoms, 3×3×3 k-mesh): 31 to 41 s each on 16 vCPUs.", "VASP, RPA@r²SCAN total energy at reduced cutoffs with its ground state, 2 runs (4 atoms, 400 eV cutoff, bands to 220 eV, 150 eV response cutoff): 61 s (3×3×3 k-mesh) and 4.7 min (4×4×4 k-mesh) on 16 vCPUs.", "VASP, RPA@r²SCAN total energy at reduced cutoffs with its ground state (4 atoms, 5×5×5 k-mesh, 400 eV cutoff, bands to 220 eV, 150 eV response cutoff): 8.8 min on 32 vCPUs (Intel Xeon).", "Together these used 15 vCPU-hours."]}}